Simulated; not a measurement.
{"formula": "CsLiHfSe3", "space_group": "P2_1/m", "property": "spin–orbit splittings at the band edges", "method": {"name": "r²SCAN with spin–orbit coupling", "program": "dft", "known_error": "In our tests on 11 semiconductors with no atom heavier than tellurium, r²SCAN's split-off energies were typically 5% under the measured ones (in Carrier and Wei, arXiv:cond-mat/0403409), while its gaps are usually too narrow, and its spin splittings have had only one test against measurement (Sakano et al., arXiv:1205.3005)."}, "notes": ["The bands, and so the gap, were made self-consistent with spin–orbit coupling, with no atom moved.", "The crystal has an inversion, which with time reversal keeps every level twofold, so no band's spins are split.", "The remaining notes are on the crystal's structure and ground state.", "The gap in r²SCAN+rVV10 is typically 20 to 30% too narrow, by our tests.", "With spin–orbit coupling a gap in r²SCAN+rVV10 is usually too narrow, so it needn't be nearer the real one than the gap without."], "values": {"r²SCAN_gap_without_the_coupling_eV": 1.5, "r²SCAN_gap_with_the_coupling_eV": 1.39, "valence_top_at": "Γ", "conduction_bottom_at": "Γ", "valence_spin_splitting_meV": 0, "valence_spin_splitting_coefficient_α_eV_Å": 0, "conduction_spin_splitting_meV": 0, "conduction_spin_splitting_coefficient_α_eV_Å": 0}, "structure": {"cell": {"a": 9.231, "b": 3.969, "c": 9.953, "beta": 112.6}, "sites": [["Cs", "2e", 0.2296, 0.25, 0.2663], ["Li", "2e", 0.075, 0.25, 0.6032], ["Hf", "2e", 0.68, 0.25, 0.1532], ["Se", "2e", 0.1348, 0.25, 0.8706], ["Se", "2e", 0.5259, 0.25, 0.8569], ["Se", "2e", 0.7829, 0.25, 0.4337]], "relaxed_in": "r²SCAN+rVV10", "starting_structure": "a calculated one from the Open Quantum Materials Database"}, "ground_state": {"method": "r²SCAN+rVV10", "program": "dft", "energy_above_hull_meV_per_atom": 1, "magnetic_order": "none"}, "notes_on_the_results": {"notes": ["Without the coupling, neither edge is a threefold level that lies clear of the other bands, so no split-off energy is given."]}, "run_times": {"this_property": ["r²SCAN single point, 2 runs (12 atoms): 10 s (32 k-points) and 24 s (120 k-points) on 4 vCPUs (AMD EPYC).", "r²SCAN single point with band energies (12 atoms, 32 k-points, bands at 85 k-points): 12 s on 16 vCPUs (Intel Xeon).", "r²SCAN single point with band energies (12 atoms, 32 k-points, bands at 20 k-points): 11 s on 4 vCPUs (AMD EPYC).", "r²SCAN+SOC single point with band energies (12 atoms, 32 k-points, with a search for the band edges over many further k-points): 19 s on 16 vCPUs (AMD EPYC).", "Together these used 11 vCPU-minutes."]}}